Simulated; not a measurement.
{"formula": "RbLuO2", "space_group": "R-3m", "property": "point defect", "of": {"defect": "interstitial Rb"}, "method": {"name": "HSE06 supercell at one k-point, with the atoms held where r²SCAN left them after a search in PBEsol, and corrected for its size", "program": "VASP 6.6.1, with our DFT code for the band gap and the permittivities, and pydefect 0.10.1 for the correction"}, "notes": ["Charges from +1 to −1 were calculated, in a supercell of 48 atoms whose images lie 9.6 Å apart. There, at one mean-value k-point, away from Γ, VASP relaxed six defect structures with PBEsol, and then, with r²SCAN, the best at each charge that the defect held. A relaxation stops, often at its first step in the second functional, once it is predicted to gain under 4 meV more in the first or 8 meV in the second, and that gain is counted. One that runs out of steps may have up to 50 meV left. The size correction (after Kumagai and Oba) uses a static permittivity of 9.8 to 16.7 by axis.", "Only its likeliest places were calculated, so a lower one may have been missed. Only the nearest neighbours are listed, so longer bonds may be left out.", "The remaining notes are on the crystal's structure and ground state.", "The gap in r²SCAN is typically 20 to 30% too narrow, by our tests."], "caution": "Some of these results are doubtful; see the notes after them.", "structure": {"cell": {"a": 3.4, "c": 19.464}, "sites": [["Rb", "3a", 0, 0, 0], ["Lu", "3b", 0, 0, 0.5], ["O", "6c", 0, 0, 0.2246]], "relaxed_in": "r²SCAN", "starting_structure": "a measured one from the Crystallography Open Database"}, "values": {"host_band_gap_eV": 5.02, "stable_charges": [1, 0], "transition_levels": [{"charges": "+1/0", "above_valence_band_eV": null, "below_conduction_band_eV": null}]}, "ground_state": {"method": "r²SCAN", "program": "our DFT code", "energy_above_hull_meV_per_atom": 0, "magnetic_order": "none"}, "notes_on_the_results": {"notes": ["VASP then ran HSE06 on two of the defect's structures and on the perfect cell, with the atoms held. Those are the states that were stable in r²SCAN or might become so, and the hybrid hasn't tested any other charge. The valence-band top is the perfect cell's highest level, moved by r²SCAN's step from its k-point to the true top, and the gap of 5.0 eV is HSE06's by our DFT code.", "A carrier is widely spread in the hybrid. In so small a cell its exchange with itself and the size correction then make its level too deep, so that isn't settled.", "As the Fermi level rises through the gap, the defect's charge goes from +1 to 0. (+1/0) isn't settled, and came out 4.93 eV above the valence-band top and 0.09 eV below the conduction-band bottom. No negative state was found to be stable in the gap.", "Counting from the valence-band top, the study from r²SCAN's energies, in the same gap, has (+1/0) shallow, about 0.038 eV from the conduction-band bottom by a hydrogen-like model.", "At a charge of +1, it has 4 O at 2.53 to 2.66 Å, 3 Rb at 2.73 to 2.79 Å and 1 Lu at 2.93 Å, and one Rb atom has moved 0.9 Å away from it. At a charge of 0, with one unpaired electron, it has 4 O at 2.52 to 2.73 Å, 3 Rb at 2.75 Å and 1 Lu at 2.93 Å, and 2 Rb atoms have moved 0.6 to 0.8 Å away from it.", "At a charge of 0 a carrier has a wide orbital, which in so small a cell gains up to 0.17 eV too much by exchange with itself, so it may be bound that much less.", "HSE06 often makes so wide a gap too narrow, by a few tenths of an eV or, in the widest, by over 2 eV, so levels may lie further from one edge or both than is given, and one just inside the true gap may be missed.", "Another form of this crystal is 2 meV per atom lower, so this one may be unstable to a distortion that this supercell can't hold."], "on_the_method": {"known_error": "This sort of defect wasn't checked systematically, but donors' levels deeper than 0.1 eV were 0.3 eV from measured ones on average, and anion vacancies' 0.5 eV."}}, "run_times": {"this_property": ["Our DFT code, r²SCAN single point (4 atoms, 196 k-points): 6 s on 4 vCPUs (Intel Xeon).", "Our DFT code, HSE06 single point with band energies (4 atoms, 100 k-points, bands at 1 k-point): 11 s on 16 vCPUs (Intel Xeon).", "Our DFT code, r²SCAN single point with band energies (4 atoms, 432 k-points, bands at 4 k-points): 5 s on 4 vCPUs (Intel Xeon).", "Our DFT code, r²SCAN DFPT Γ-point phonons, permittivity and Born charges with their ground state (4 atoms, 196 k-points, further k-points of its own for the field's response): 21 s on 4 vCPUs (AMD EPYC).", "pydefect, finite-size charge corrections, 7 runs: 2 s each on 4 vCPUs, summing to 14 s.", "Its runs, timed or not, include those on the perfect crystal, and the semilocal search for the defect's structures."]}}